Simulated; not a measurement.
{"formula": "Cs2AuICl6", "space_group": "I4/mmm", "property": "refractive index and optical absorption", "method": {"name": "r²SCAN+rVV10 by independent particles, moved to HSE06's gap, without excitons, local fields, phonons or spin–orbit coupling", "program": "dft", "known_error": "In our tests on 54 crystals with direct gaps over 1.2 eV, it missed the refractive index measured below the gap by 3% on average, while Abbe numbers were about a quarter too high, and absorption near the edge was often only half the measured."}, "notes": ["Local fields, which are strong in a molecule or a molecular ion, would lower the index most along its bonds, and can halve the birefringence. If p, d or f levels of Au and I form a band edge, spin–orbit coupling mixes them, which can shrink the spread between polarisations.", "Coordinates of k are in the reciprocal axes of the conventional cell.", "The remaining notes are on the crystal's structure and ground state.", "The ground state's two gaps alone don't show whether spin–orbit coupling has inverted the bands.", "With spin–orbit coupling a gap in r²SCAN+rVV10 is usually too narrow, unless the bands are inverted, so it needn't be nearer the real one than the gap without."], "caution": "Some of these results are doubtful; see the notes after them.", "structure": {"cell": {"a": 7.567, "c": 11.327}, "sites": [["Cs", "4d", 0, 0.5, 0.25], ["Au", "2a", 0, 0, 0], ["I", "2b", 0, 0, 0.5], ["Cl", "4e", 0, 0, 0.2052], ["Cl", "8h", 0.2578, 0.2578, 0]], "relaxed_in": "r²SCAN+rVV10", "starting_structure": "a calculated one from the Alexandria database"}, "values": {"refractive_index_at_long_wavelengths": 3.24, "electronic_permittivity": 11.4, "refractive_index_at_589_nm": 1.81, "refractive_index_at_589_nm_by_polarisation": {"across c": 1.69, "along c": 2.06}, "birefringence_at_long_wavelengths": 1.994, "birefringence_at_589_nm": 0.374, "abbe_number": null, "onset_of_direct_absorption_at_1_per_μm_eV": 0.83, "onset_above_band_gap_eV": 0.1, "onset_of_direct_absorption_at_10_per_μm_eV": 1.1, "direct_absorption_at_589_nm_per_μm": 42, "efficiency_of_an_ideal_solar_cell_0.5_μm_thick_by_direct_absorption_percent": 22.1}, "ground_state": {"method": "r²SCAN+rVV10", "program": "dft", "energy_above_hull_meV_per_atom": 72, "magnetic_order": "none"}, "notes_on_the_results": {"notes": ["Every transition is moved up by 0.30 eV, which makes the least direct gap 0.83 eV, as in HSE06. The band gap in HSE06 is 0.74 eV, and without phonons nothing is absorbed between the two.", "The transition across r²SCAN+rVV10's least direct gap, at a point near k = (0, 0, 0.54), is allowed: its Kane energy 2|p|²/m is 5.41 eV, as a mean over polarisations (8.1 across c and 0.00 along c). That is summed over the 2 transitions within about 0.03 eV of the lowest.", "Some polarisation reaches 1 per μm at 0.83 eV, and at 2.31 eV all of them do, a spread of 1.48 eV. By axis, it is first reached at 0.83 eV across c and 2.31 eV along c.", "Up to 8 eV, the mean ε₂, smoothed by 0.1 eV, has peaks of 26 at 1.6 eV, 1.2 at 4.6 eV and 1.5 at 6.0 eV.", "Light of 589 nm lies above the direct gap, so the index there is the real part of a complex one, which we haven't tested and which can change fast with the wavelength. The mean index doesn't rise from 656 nm to 486, where it is 1.94 and 1.69, so it has no Abbe number.", "The mean indices, the absorption, its onsets and the efficiency are from n and k averaged over the three principal polarisations, whose permittivities are the eigenvalues of the complex tensor. The electronic permittivity is the mean of those eigenvalues in the static limit, and so needn't be the mean index squared. At 589 nm the three polarisations have indices of 1.69, 1.69 and 2.06, and coefficients 4πk/λ of 63, 63 and 0.68 per μm. Where the polarisations differ much, a real film or powder can be far from their mean, depending on its grains' size and orientation. Strong transitions at lower photon energies push at least one polarisation's ε₁ near or below zero there. Local fields and those transitions' lifetimes would move and weaken that resonance, so the values at this wavelength are only rough.", "Sunlight (AM1.5G) offers 58.6 mA/cm² above the band gap of 0.74 eV, of which a film 500 nm thick on a mirror, with no reflection at its front, absorbs 52.7 by direct transitions. With only the radiative loss of a perfect absorber with that gap, a film's efficiency would be 22.1%.", "Spin–orbit coupling, which is left out, narrows the least direct gap by 0.28 eV, and may move the onsets by as much. A solar cell's efficiency could be far from this one.", "The onsets share the error of HSE06's gap. In our one test on a compound with trivalent Cu, Ag or Au, the mixed-valent AgO, HSE06's gap was a few tenths of an eV narrower than the measured one. But that measurement is probably of its wider, direct gap, so the test may show no error. HSE06 often overstates other metals' gaps between d levels.", "The remaining notes are on the crystal's structure and ground state.", "In r²SCAN+rVV10, a gap as narrow as this crystal's is often half the real one, or less."]}, "run_times": {"this_property": ["HSE06 single point with band energies (10 atoms, 75 k-points, bands at 7 k-points): 21 s on 16 vCPUs (Intel Xeon).", "r²SCAN+rVV10 single point with independent-particle optics (10 atoms, 5×5×5 k-mesh, 105 bands, k·p interpolation between the k-points): 42 s on 4 vCPUs (Intel Xeon).", "r²SCAN+rVV10 single point with independent-particle optics (10 atoms, 5×5×5 k-mesh, 1 k-point for the optics, 17 empty bands): 28 s on 4 vCPUs (Intel Xeon).", "Together these used 10 vCPU-minutes."]}}